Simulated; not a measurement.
{"formula": "NbFe3Al2", "space_group": "C2/m", "property": "band gap", "method": {"name": "HSE06, without phonons or spin–orbit coupling", "program": "dft", "known_error": "In our tests HSE06 closed several narrow gaps, of up to 0.3 eV, and an optical one of 0.75 eV. A zero can also be false where the real crystal has a lower symmetry."}, "notes": ["The remaining notes are on the crystal's structure and ground state.", "r²SCAN puts the magnetic metals Cr, Fe and Co too low in energy beside many of their compounds, so one that has been made can seem unstable, most of all where that element is among its competing phases.", "r²SCAN can give a metal moments that are too large, or that the real one lacks, and can choose the wrong order."], "structure": {"cell": {"a": 7.191, "b": 4.266, "c": 10.342, "beta": 92.45}, "sites": [["Nb", "4i", 0.3398, 0, 0.1673], ["Fe", "4i", 0.0087, 0, 0.2549], ["Fe", "4i", 0.3299, 0, 0.9164], ["Fe", "4i", 0.3524, 0, 0.4264], ["Al", "2a", 0, 0, 0], ["Al", "2c", 0, 0, 0.5], ["Al", "4i", 0.3201, 0, 0.67]], "relaxed_in": "r²SCAN", "starting_structure": "a calculated one from the Alexandria database"}, "values": {"band_gap_eV": 0.0}, "ground_state": {"method": "r²SCAN", "program": "dft", "energy_above_hull_meV_per_atom": 81, "band_gap_eV": 0.0, "magnetic_order": "antiferromagnetic"}, "notes_on_the_results": {"notes": ["The remaining notes are on the crystal's structure and ground state.", "The crystal's relaxation began in space group P-3m1 with 12 atoms in the primitive cell, and didn't keep that symmetry."]}, "run_times": {"this_property": ["HSE06 single point with band energies (24 atoms, 64 k-points, bands at 11 k-points, spin-polarised): 1.9 min on 32 vCPUs (AMD EPYC).", "HSE06 single point (24 atoms, 64 k-points, spin-polarised): 2.4 min on 16 vCPUs (AMD EPYC).", "Together these used 98 vCPU-minutes."]}}